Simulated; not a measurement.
{"fragment": "Al(CH2CHCH2)(N(CH3)2)", "formula": "AlC5H11N", "face": "CoAl(110)", "about": "Part of a network of reactions for the thermal atomic layer deposition of CoAl on itself. The slab was cut from the crystal at rev-vdW-DF2's lattice (a = 2.839 Å), and is 6.2 Å thick, with its lowest 50% of atoms held and Al and Co outermost. It's the face that NiAl and RhAl have lowest in rev-vdW-DF2, and its surface energy is 5% above that of CoAl's own lowest, (210), at the middle of the film's range of chemical potentials. In rev-vdW-DF2's tests of this slab with Cl, CO and an adatom, a finer k-mesh than the energies' moved an energy of adsorption by up to 0.02 eV (0.8%), a wider cell (where the site was the same) by 0.006 eV (0.3%), and more held layers by 0.04 eV (1.9%), where the percentages are of those energies' mean size. The clean slab has no moment in rev-vdW-DF2, but r²SCAN+rVV10 has a magnetic state that is 41 meV an atom lower, which isn't used.", "method": "Plane-wave PAW DFT. rev-vdW-DF2 made the structures and vibrations, from starts that learned potentials proposed, and r²SCAN+rVV10, optB88-vdW and RPBE are single points on those structures. optB88-vdW is close kin to rev-vdW-DF2, so their agreement shows little, and RPBE has no dispersion, so it binds large fragments too weakly. A star marks what is adsorbed. Each fragment is alone in its cell on a clean face, where a film that grows is crowded and rough. Energies are electronic, with no zero-point energy unless they say so. The slab is Al32Co32, with its lowest 32 atoms held, in a cell of 0.91 nm² by 25 Å, with a dipole correction. Its k-mesh is 2×2 shifted for structures and 3×3 shifted for energies, which are extrapolated from a Gaussian smearing of 0.2 eV. Each energy had a search for lower electronic states. rev-vdW-DF2's also tested for a magnet, and the other methods have spin only where it found one. Free molecules and solids were relaxed in rev-vdW-DF2 too, in cells and meshes of their own, and each method has one cutoff for them and the slab. Atoms count as bonded within 1.22 times the sum of their covalent radii plus 0.1 Å, and hollows of different stacking aren't told apart. Wavenumbers are with the slab held still, so by the reduced mass the stretch of a bond to one of its atoms is too low, by up to about half where that atom is much the lighter.", "search": "The learned potential PET-MAD relaxed 112 starts, which were made by docking it at random sites. It then tried 96 changes to the lowest. Another learned potential relaxed 144 more starts. DFT relaxed 5 of the proposed structures.", "known_errors": ["Against 9 binding energies of H, O and small molecules on Ru, Rh and Ir, derived from measurements, the mean absolute error was 0.33 eV (29% of the mean size) in rev-vdW-DF2, 0.49 (43%) in r²SCAN+rVV10, 0.33 (29%) in optB88-vdW and 0.29 (25%) in RPBE. In rev-vdW-DF2, all of them were too strong. RPBE's error is mostly that of NH₃ and two alkanes, which it binds too weakly or not at all. In rev-vdW-DF2, 7 differences between them of over 0.2 eV (0.61 on average) were 25% off, and 100% had the right sign. So rev-vdW-DF2 missed our pass mark (0.2 eV and 25%, with differences under 50% off and 85% right in sign). Trends between faces are barely tested. No measured case had a halogen, a precursor or a large ligand, or was on Mo or a compound.", "In all 26 whole reactions that were checked against tabulated enthalpies (of metal halides, carbonyls and RuO₄), all four methods put the way from the gaseous precursor to the film too far uphill, by a mean 1.6 to 1.9 eV a molecule (47% to 57% of the mean size). Their spread doesn't show this error, and how it's shared among the steps is unknown.", "A random 75 early fragments were searched again, about three times as hard and from another seed. In rev-vdW-DF2 that found a state over 0.1 eV lower (3% of a mean formation energy) in 6 of them, by at most 0.8 eV. The larger ones among them had had about 50 to 65 starts on PET-MAD, where later ones have 112."], "first_starts_that_became_something_else_on_PET-MAD": {"Al(N(CH3)2)* + CH2CHCH2*": 4}, "formation_energy_eV": {"reaction": "Al(solid) + 5 CH4(g) + NH3(g) → Al(CH2CHCH2)(N(CH3)2)* + 6 H2(g)", "rev-vdW-DF2": 2.24, "r²SCAN+rVV10": 2.58, "optB88-vdW": 2.13, "RPBE": 4.56, "range": "2.43 eV, 84% of their mean size (0.45 eV without RPBE)", "signs": "agree"}, "in_rev-vdW-DF2": {"bonded": "Al to 2 Al and 1 Co; C to 1 Al and 2 Co; H to 1 Co; C to 1 Co; N to 1 Al", "bonds_to_the_slab_Å": {"Al1–Co(s)": [2.24], "Al1–Al(s)": [2.83, 2.84], "C2–Co(s)": [2.07, 2.19], "C2–Al(s)": [2.34], "H3–Co(s)": [1.77], "C5–Co(s)": [2.1], "N14–Al(s)": [2.12]}, "own_bonds_Å": {"C2–H3": 1.17, "C2–C5": 1.45, "Al1–C7": 2.0, "C5–C7": 1.51, "Al1–N14": 1.96, "C10–N14": 1.48, "N14–C15": 1.48}, "bader_charge_e": -0.1, "bader_charges_e": {"Al1": 1.98, "C2": -0.45, "C5": -0.12, "C7": -0.63, "C10": 0.29, "N14": -1.47, "C15": 0.29}, "work_function_eV": {"clean": 5.0, "with_it": 3.78}, "d_band_centre_of_the_bonded_atoms_when_clean_eV": -0.72, "largest_move_of_a_slab_atom_Å": 0.39, "wavenumbers_cm-1": "68 89 106 120 163 175 209 225 247 258 259 278 344 362 390 419 456 503 584 621 744 821 884 906 1014 1024 1043 1075 1098 1105 1135 1141 1178 1205 1285 1356 1375 1379 1405 1415 1432 1438 1452 2250 2845 2873 2884 2901 2932 2941 2944 2960 2978 2979", "poses_and_their_eV_above_it_on_the_structures_mesh": [["Al to 2 Al and 1 Co; C to 1 Al and 2 Co; H to 1 Co; C to 1 Co; N to 1 Al", 0.0], ["Al to 2 Al and 2 Co; C to 1 Co (×3)", 0.01], ["Al to 1 Al and 1 Co; C to 1 Al and 2 Co; H to 1 Co; C to 1 Co", 0.08], ["Al to 1 Al and 2 Co; C to 1 Co; C to 1 Al and 2 Co; H to 1 Co; N to 1 Co", 0.16], ["Al to 2 Al and 2 Co; C to 1 Co; C to 1 Al and 2 Co; H to 1 Co; C to 1 Al", 0.17]], "structure_Å": "Al1 0.00 0.00 1.94; C2 -2.17 -3.17 1.58; H3 -3.20 -3.72 1.67; H4 -1.41 -3.81 2.07; C5 -2.18 -1.81 2.08; H6 -3.18 -1.39 2.28; C7 -1.11 -1.29 3.01; H8 -0.41 -2.10 3.28; H9 -1.54 -0.89 3.94; C10 2.56 -0.64 3.21; H11 2.44 -1.62 2.72; H12 3.64 -0.42 3.24; H13 2.19 -0.71 4.25; N14 1.85 0.40 2.46; C15 2.04 1.71 3.11; H16 1.52 2.50 2.54; H17 3.12 1.97 3.14; H18 1.66 1.70 4.15; Al(s) 0.71 -1.81 -0.13; Al(s) 2.32 0.48 0.39; Co(s) -0.14 0.54 -0.23; Al(s) -0.85 -4.16 -0.09; Co(s) -1.80 -1.86 0.02; Co(s) -3.36 -4.00 -0.07"}, "run_times": ["a search for a fragment's poses with the learned potential PET-MAD (82 atoms): 943 s on 16 vCPUs (Intel Xeon).", "relaxations with a learned potential, and not DFT (82 atoms): 23 s on one shared H100.", "rev-vdW-DF2 relaxation of a slab, 6 runs (64 to 82 atoms): 17 to 297 s each on 16 vCPUs (AMD EPYC, Intel Xeon).", "rev-vdW-DF2 single point on a slab, with a search for lower electronic states, 4 runs (64 to 82 atoms): 11 to 399 s each on 16 vCPUs (AMD EPYC, Intel Xeon).", "r²SCAN+rVV10 single point on a slab, with a search for lower electronic states, 2 runs (64 to 82 atoms): 66 to 94 s each on 16 vCPUs (AMD EPYC).", "optB88-vdW single point on a slab, with a search for lower electronic states, 2 runs (64 to 82 atoms): 23 to 73 s each on 16 vCPUs (AMD EPYC).", "RPBE single point on a slab, with a search for lower electronic states, 2 runs (64 to 82 atoms): 18 to 35 s each on 16 vCPUs (AMD EPYC, Intel Xeon).", "rev-vdW-DF2 force constants of an adsorbate by finite differences in the DFT code, 3 runs (82 atoms): 271 to 1,160 s each on 16 vCPUs (AMD EPYC, Intel Xeon)."]}